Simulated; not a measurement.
{"formula": "CuBSeS", "space_group": "Cc", "property": "Seebeck coefficient against doping and temperature", "of": {"carriers": "holes"}, "method": {"name": "Boltzmann equation at a constant relaxation time, on r²SCAN's bands with spin–orbit coupling", "program": "The DFT code and BoltzTraP2 26.3.1"}, "notes": ["BoltzTraP2 interpolated the bands from 389 k-points that symmetry leaves distinct, and misses further points near the edges by about 1 meV.", "Each mass is that of one parabolic band with as many holes and the same conductivity or Seebeck coefficient.", "The values without an axis are for grains of all orientations side by side. In so low a symmetry the axes are the conductivity's principal ones, which are found anew at each doping and temperature.", "While one sign of carrier conducts, the coefficient depends on how the relaxation time changes with energy, and not on its length. The second set of values has scattering in proportion to the density of states, which in doped crystals missed measurements by more, nearly always falling short, and sometimes had the wrong sign.", "Doping only moves the Fermi level in the static crystal's bands, which is crude at 10²¹ per cm³. Phonon drag and polarons are left out, and whether the crystal can be so doped or so heated isn't calculated.", "The remaining notes are on the crystal's structure and ground state.", "r²SCAN puts Cu's and Ag's filled d levels too high, so such a compound's gap is typically 0.6 to 1.1 eV too narrow, and can close."], "caution": "Some of these results are doubtful; see the notes after them.", "structure": {"cell": {"a": 7.272, "b": 7.272, "c": 5.846, "beta": 127.08}, "sites": [["Cu", "4a", 0, 0.137, 0], ["B", "4a", 0.0228, 0.385, 0.5011], ["Se", "4a", 0.165, 0.1479, 0.7502], ["S", "4a", 0.1161, 0.4019, 0.2516]], "relaxed_in": "r²SCAN", "starting_structure": "a calculated one from the Open Quantum Materials Database"}, "values": {"net_doping_per_cm3": [1e+18, 1e+19, 1e+20, 1e+21], "seebeck_coefficient_microvolt_per_K": {"300 K": [444, 254, 108, 52], "600 K": [574, 378, 204, 102], "900 K": [668, 470, 284, 142]}, "seebeck_coefficient_with_scattering_by_density_of_states_microvolt_per_K": {"300 K": [370, 181, 42, -12], "600 K": [474, 278, 102, -7], "900 K": [550, 352, 164, 20]}, "seebeck_coefficient_by_axis_microvolt_per_K": {"best conducting": {"300 K": [445, 254, 107, 39], "600 K": [567, 371, 194, 77], "900 K": [648, 450, 262, 112]}, "second": {"300 K": [450, 259, 116, 67], "600 K": [591, 396, 224, 126], "900 K": [694, 497, 311, 166]}, "third": {"300 K": [430, 240, 99, 104], "600 K": [588, 394, 236, 183], "900 K": [734, 538, 356, 218]}}, "conductivity_over_relaxation_time_1e18_per_ohm_m_s": {"300 K": [0.057, 0.56, 4.8, 28], "600 K": [0.045, 0.44, 4.0, 26], "900 K": [0.033, 0.32, 3.0, 22]}, "conductivity_over_relaxation_time_by_axis_1e18_per_ohm_m_s": {"best conducting": {"300 K": [0.12, 1.2, 10, 55], "600 K": [0.094, 0.93, 8.3, 47], "900 K": [0.064, 0.64, 5.9, 37]}, "second": {"300 K": [0.035, 0.34, 3.1, 22], "600 K": [0.029, 0.29, 2.7, 21], "900 K": [0.024, 0.24, 2.3, 19]}, "third": {"300 K": [0.014, 0.14, 1.1, 7.4], "600 K": [0.011, 0.11, 0.94, 8.8], "900 K": [0.0095, 0.095, 0.92, 9.1]}}, "undoped_seebeck_coefficient_microvolt_per_K": {"900 K": -258}, "undoped_seebeck_coefficient_with_scattering_by_density_of_states_microvolt_per_K": {"900 K": -632}, "undoped_seebeck_coefficient_by_axis_microvolt_per_K": {"best conducting": {"900 K": 95}, "second": {"900 K": -470}, "third": {"900 K": -653}}, "undoped_conductivity_over_relaxation_time_1e18_per_ohm_m_s": {"900 K": 0.00019}, "undoped_conductivity_over_relaxation_time_by_axis_1e18_per_ohm_m_s": {"best conducting": {"900 K": 0.00025}, "second": {"900 K": 0.00019}, "third": {"900 K": 0.00013}}, "undoped_carriers_of_each_sign_per_cm3": {"900 K": 2100000000000000.0}, "fermi_level_below_the_valence_band_top_eV": {"300 K": [-0.07, 0.0, 0.1, 0.28], "600 K": [-0.2, -0.08, 0.05, 0.25], "900 K": [-0.39, -0.21, -0.02, 0.21]}, "conductivity_mass_in_electron_masses": {"300 K": [0.5, 0.51, 0.58, 0.99], "600 K": [0.63, 0.64, 0.71, 1.1], "900 K": [0.87, 0.87, 0.93, 1.3]}, "seebeck_mass_in_electron_masses": {"300 K": [0.68, 0.7, 0.85, 1.8], "600 K": [0.93, 0.95, 1.1, 1.9], "900 K": [1.3, 1.3, 1.4, 1.9]}, "highest_power_factor_over_relaxation_time_1e10_W_per_m_K2_s": {"300 K": 7.7, "600 K": 27, "900 K": 44}, "doping_at_that_power_factor_per_cm3": {"300 K": 1e+21, "600 K": 1e+21, "900 K": 1e+21}, "seebeck_coefficient_at_that_power_factor_microvolt_per_K": {"300 K": 52, "600 K": 102, "900 K": 142}, "with_a_coefficient_of_at_least_100_microvolt_per_K": {"highest_power_factor_over_relaxation_time_1e10_W_per_m_K2_s": {"300 K": 5.7}, "doping_at_that_power_factor_per_cm3": {"300 K": 1e+20}, "seebeck_coefficient_at_that_power_factor_microvolt_per_K": {"300 K": 100}}, "gap_of_these_bands_eV": 1.64}, "ground_state": {"method": "r²SCAN", "program": "dft", "energy_above_hull_meV_per_atom": 35, "magnetic_order": "none"}, "notes_on_the_results": {"notes": ["The bands have a gap of 1.64 eV, against a gap of 1.65 eV without spin–orbit coupling.", "Within 0.3 eV of their top, the valence bands have maxima at Γ (one valley).", "The undoped values hang on the gap, and the coefficient above all on the assumption that electrons and holes have the same relaxation time. At 900 K they hold only for a perfect crystal, since a real one's defects can outnumber so few carriers. At 900 K the coefficient can be tens of μV/K off, since the sums count no state over 18 kT from the Fermi level. At 300 and 600 K the gap is too wide for the sums to give them.", "The highest power factor is sought among the dopings of 10¹⁷ to 10²¹ per cm³ that give the coefficient the carriers' own sign, and leave the Fermi level within 0.5 eV of the gap. At 300, 600 and 900 K it is still rising at one of those limits. At 300 K its coefficient is under 100 μV/K in size, so the carriers' own conduction of heat would leave a poor thermoelectric."], "on_the_method": {"known_error": "In our only tests with gaps over 1 eV in r²SCAN, on three oxides and TiCoSb, whose gaps reach 2.2 eV, it fell short of all 14 measured coefficients, typically by a third."}}, "run_times": {"this_property": ["r²SCAN+SOC single point with band energies, 3 runs (8 atoms, 75 k-points): from 25 s (bands at 91 k-points) to 36 s (bands at 163 k-points) on 16 vCPUs (AMD EPYC), summing to 89 s.", "r²SCAN+SOC single point with band energies (8 atoms, 75 k-points, bands at 5 k-points): 24 s on 4 vCPUs (AMD EPYC).", "BoltzTraP2, band interpolation and Boltzmann transport (8 atoms, 16 bands, 389 irreducible k-points): 37 s on 4 vCPUs (AMD EPYC).", "BoltzTraP2, band interpolation and search for valleys (8 atoms, 16 bands, 389 irreducible k-points): 25 s on 4 vCPUs (AMD EPYC).", "Together these used 29 vCPU-minutes."]}}